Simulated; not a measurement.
{"formula": "LiPr(CO3)2", "space_group": "C2/c", "property": "band gap", "method": {"name": "HSE06, without phonons or spin–orbit coupling", "program": "our DFT code"}, "notes": ["HSE06's band edges were sought on its k-mesh, at points where the ground state's bands lie at or near their edges, and where its own levels pointed to a narrower gap. So a place that symmetry doesn't fix is usually taken from those bands, and is only rough.", "Real 4f levels can lie within the gap, and absorb light below it.", "Coordinates of k are in the reciprocal axes of the conventional cell.", "The remaining notes are on the crystal's structure and ground state.", "Pr is calculated as trivalent, with its 4f electrons held in the core, so their moment and levels are left out. Its PAW file is pslibrary's, regenerated with an added f projector that was set by agreement with VASP.", "Pr's filled 4f level can really lie above the anions' bands, and narrow the gap greatly. Pr₂O₃'s measured optical gap is 3.9 eV (quoted by Boust et al., arXiv:2110.00400), while in our test HSE06 gave 5.3 with Pr's 4f shell frozen."], "values": {"band_gap_eV": 6.77, "gap_type": "indirect", "valence_top_at": "zone-boundary point k = (1, 0, 0)", "conduction_bottom_at": "near k = (0.28, 0, −0.12)", "least_direct_gap_eV": 6.97, "least_direct_gap_at": "near k = (0.41, 0, −0.17)"}, "structure": {"cell": {"a": 10.083, "b": 7.817, "c": 6.836, "beta": 124.75}, "sites": [["Li", "4e", 0, 0.2473, 0.25], ["Pr", "4e", 0, 0.8054, 0.25], ["C", "8f", 0.2316, 0.4439, 0.6287], ["O", "8f", 0.1204, 0.0839, 0.1934], ["O", "8f", 0.122, 0.3317, 0.5596], ["O", "8f", 0.203, 0.4123, 0.022]], "relaxed_in": "r²SCAN", "starting_structure": "a guess, made by putting other elements into another crystal's structure, and relaxing or resizing it with learned potentials"}, "ground_state": {"method": "r²SCAN", "program": "our DFT code", "energy_above_hull_meV_per_atom": 0, "band_gap_eV": 5.52, "magnetic_order_without_4f_moments": "none"}, "notes_on_the_results": {"on_the_method": {"known_error": "In our tests on 19 crystals other than halides to which it gave over 6 eV, HSE06 missed the measured gap, mostly an edge of absorption, by 0.65 eV on average, and was usually too narrow."}}, "run_times": {"this_property": ["Our DFT code, HSE06 single point with band energies (20 atoms, 3×3×3 k-mesh, bands at 7 k-points): 69 s on 16 vCPUs (Intel Xeon)."]}}